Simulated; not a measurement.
{"formula": "NiCr3(SO4)6", "space_group": "R3", "property": "surface energy and work function", "of": {"face": "(0 1 -1 2)", "terminations": ["O, with half a plane of O at 0.18 Å and O at 0.86 Å beneath it as cut", "half a plane of O, with O at 0.33 Å beneath it as cut"]}, "method": {"name": "r²SCAN on a slab", "program": "dft", "known_error": "In our r²SCAN tests on four faces of Fe and Ni, work functions were 0.25 to 1.0 eV too low, and Fe's mean surface energy matched measurement; other magnets' are untested."}, "notes": ["The slab was started in the crystal's magnetic order, and no other was tried at the face.", "The surface stress is rough: in our test on one face of a metal, it went from 0.8 to 1.9 N/m with the mesh and the thickness.", "The moments are sizes, for each element's outermost atoms, however deep those lie. Each is within a sphere whose radius is about 0.4 of its atom's shortest bond, so a change in that bond at the face changes the value by that alone.", "The cut isn't flat, but goes round some atoms.", "The cut breaks 4.2 Cr–O (1.95 to 1.96 Å) and 1.4 Ni–O (2.03 Å) bonds per nm², for the two new faces together.", "The slab's two sides differ, so its energy and stress are their means, and any pair of numbers is in the order of the terminations.", "In r²SCAN+U (U = 2.4 eV on Ni and 1 eV on Cr) the crystal has a gap of 0.08 eV. Here it's relaxed and cut without the U, which our slabs keep only for closed shells, or for magnets with a clear gap. The slab's d or f electrons may still have settled in other orbitals than the crystal's, which isn't checked directly.", "The slab's atoms weren't shaken in DFT, so any distortion that orders the orbitals at the face may have been missed. In our tests with a U on six faces whose ions have a choice of orbitals, shaking lowered two surface energies, by 12 and 23%.", "The slab is bare and stoichiometric. A learned potential (PET-OMat) chose its cut and starting positions, from which r²SCAN relaxed it, with its middle held. A reconstruction may have been missed, and no other thickness was tried.", "The remaining notes are on the crystal's structure and ground state.", "Without a U, r²SCAN can turn an insulating oxide or halide with moments into a metal.", "r²SCAN can give a metal moments that are too large, or that the real one lacks, and can choose the wrong order."], "caution": "The crystal's structure or ground state is in some doubt; see the notes after the results.", "structure": {"cell": {"a": 8.129, "c": 22.02}, "sites": [["Ni", "3a", 0, 0, -0.0003], ["Cr", "3a", 0, 0, 0.2063], ["Cr", "3a", 0, 0, 0.4936], ["Cr", "3a", 0, 0, 0.6994], ["S", "9b", 0.002, 0.7116, 0.0991], ["S", "9b", 0.0491, 0.3776, 0.2673], ["O", "9b", -0.0097, 0.1924, 0.5424], ["O", "9b", 0.0427, 0.8312, 0.4415], ["O", "9b", 0.0856, 0.8592, 0.7497], ["O", "9b", 0.0874, 0.8557, 0.0518], ["O", "9b", 0.1408, 0.6828, 0.824], ["O", "9b", 0.1626, 0.4647, 0.9287], ["O", "9b", 0.1886, 0.4307, 0.6142], ["O", "9b", 0.197, 0.443, 0.3159]], "relaxed_in": "r²SCAN", "starting_structure": "a calculated one from the Materials Project", "slab": {"atoms": 68, "thickness_A": 11.9, "surface_cell": {"a": 8.13, "b": 8.71, "gamma": 90.0}}}, "values": {"mean_surface_energy_J_per_m2": 0.53, "work_function_eV": [8.09, 8.0], "mean_tensile_surface_stress_averaged_over_directions_N_per_m": 0.7, "outer_atoms_move_out_from_slab_middle_A": [{"O": 0.02}, {"O": 0.09}], "moment_within_spheres_of_topmost_atoms_μB": [{"Cr": 2.04, "Ni": 1.7}, {"Cr": 2.25, "Ni": 1.77}], "their_moment_within_spheres_in_the_crystal_μB": [{"Cr": 2.24, "Ni": 1.79}, {"Cr": 2.34, "Ni": 1.79}]}, "ground_state": {"method": "r²SCAN", "program": "dft", "energy_above_hull_meV_per_atom": 10, "magnetic_order": "ferrimagnetic"}, "notes_on_the_results": {"notes": ["The remaining notes are on the crystal's structure and ground state.", "The ground state's Fermi level lies less than 0.1 eV below a gap of about 2.6 eV, with 1 hole between them for every 34 atoms. A functional without exact exchange, or a high symmetry, can spread out a carrier that the real crystal traps."]}, "run_times": {"this_property": ["The learned potential PET-OMat, first guess at the structure, which DFT may not use (34 atoms): 15 s on 4 vCPUs (AMD EPYC).", "The learned potential PET-OMat, screening and relaxations of candidate slabs, 4 runs: from 2.5 min (at most 96 atoms, 1 face) to 10 min (at most 198 atoms, 10 faces) on 16 vCPUs (Intel Xeon), summing to 20 min.", "r²SCAN relaxation in a fixed cell, 4 runs (68 atoms, 25 k-points, spin-polarised, cell with vacuum): from 2.7 min (10 steps) to 20 min (13 steps) on 16 vCPUs, summing to 32 min.", "r²SCAN single point, 7 runs (spin-polarised): from 4.3 min to 9.5 min (both of those: 68 atoms, 49 k-points, cell with vacuum) on 16 vCPUs, summing to 48 min.", "r²SCAN single point with band energies (68 atoms, 49 k-points, bands at 20 k-points, spin-polarised, cell with vacuum): 7.1 min on 16 vCPUs (Intel Xeon).", "Together these used 28 vCPU-hours.", "These runs were for 4 cuts of its faces together."]}}